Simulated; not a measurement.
{"formula": "Ba2ZrTiO6", "space_group": "Fm-3m", "property": "point defect", "of": {"defect": "Al on Zr's site"}, "method": {"name": "HSE06 supercell at one k-point, with the atoms held where r²SCAN left them after a search in PBEsol, and corrected for its size", "program": "VASP 6.6.1, with our DFT code for the band gap and the permittivities, and pydefect 0.10.1 for the correction", "known_error": "Only two deep acceptors' levels were checked, which were 0.06 and 0.13 eV deeper than measured."}, "notes": ["Charges from +1 to −1 were calculated, in a supercell of 60 atoms whose images lie 10.0 Å apart. There, at one mean-value k-point, away from Γ, VASP relaxed seven defect structures with PBEsol, and then, with r²SCAN, the best at each charge that the defect held. A relaxation stops, often at its first step in the second functional, once it is predicted to gain under 4 meV more in the first or 8 meV in the second, and that gain is counted. One that runs out of steps may have up to 50 meV left. The size correction (after Kumagai and Oba) uses a static permittivity of 130.", "This Al has no valence electron left to give once the defect's charge is −1, so at +1 the further holes are on the host's atoms, some of which may have formed a new bond. Only the nearest neighbours are listed, so longer bonds may be left out.", "In such a compound of Ti, HSE06's gap may be too wide as well as too narrow, and the levels' depths err with it.", "The remaining notes are on the crystal's structure and ground state.", "The gap in r²SCAN is typically 20 to 30% too narrow, by our tests."], "caution": "Some of these results are doubtful; see the notes after them.", "values": {"host_band_gap_eV": 3.87, "stable_charges": [1, -1], "transition_levels": [{"charges": "+1/-1", "above_valence_band_eV": 1.16, "below_conduction_band_eV": 2.7}]}, "structure": {"cell": {"a": 8.191}, "sites": [["Ba", "8c", 0.25, 0.25, 0.25], ["Zr", "4a", 0, 0, 0], ["Ti", "4b", 0.5, 0.5, 0.5], ["O", "24e", 0.2573, 0, 0]], "relaxed_in": "r²SCAN", "starting_structure": "a calculated one from the Open Quantum Materials Database"}, "ground_state": {"method": "r²SCAN", "program": "our DFT code", "energy_above_hull_meV_per_atom": 1, "magnetic_order": "none"}, "notes_on_the_results": {"notes": ["VASP then ran HSE06 on four of the defect's structures and on the perfect cell, with the atoms held. Those are the states that were stable in r²SCAN or might become so, and the hybrid hasn't tested any other charge. The valence-band top is the perfect cell's highest level, moved by r²SCAN's step from its k-point to the true top, and the gap of 3.9 eV is HSE06's by our DFT code.", "As the Fermi level rises through the gap, the defect's charge goes from +1 to −1. (+1/−1) lies 1.16 eV above the valence-band top and 2.70 eV below the conduction-band bottom. It takes more than one electron at once (negative U), and there the charge 0 lies 0.32 eV higher.", "Counting from the valence-band top, the study from r²SCAN's energies, in the same gap, has (+1/−1) at 0.98 eV.", "At a charge of −1, it has 6 O at 2.02 to 2.05 Å, where Zr had 6 O at 2.11 Å. At a charge of +1, it has 6 O at 1.82 to 2.18 Å, where Zr had 6 O at 2.11 Å, and lies 0.4 Å off the site, and 2 O atoms have moved 0.7 Å towards the defect's site.", "At a charge of +1, HSE06 leaves a force of 0.8 eV/Å, net of any in the perfect cell, on an atom, so that state might gain up to some tenths of an eV by relaxing."]}, "run_times": {"this_property": ["Our DFT code, r²SCAN single point (10 atoms, 4×4×4 k-mesh): 6 s on 4 vCPUs (AMD EPYC).", "Our DFT code, HSE06 single point (10 atoms, 4×4×4 k-mesh): 10 s on 16 vCPUs (AMD EPYC).", "Our DFT code, r²SCAN single point with band energies (10 atoms, 5×5×5 k-mesh, bands at 4 k-points): 5 s on 4 vCPUs (AMD EPYC).", "Our DFT code, r²SCAN DFPT Γ-point phonons, permittivity and Born charges with their ground state (10 atoms, 5×5×5 k-mesh, further k-points of its own for the field's response): 14 s on 16 vCPUs (AMD EPYC).", "pydefect, finite-size charge corrections, 14 runs: 2 to 4 s each on 4 vCPUs, summing to 40 s.", "Its runs, timed or not, include those on the perfect crystal, and the semilocal search for the defect's structures."]}}